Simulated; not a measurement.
{"formula": "SbAtBr2", "space_group": "C2/m", "property": "relaxed structure and formation energy", "method": {"name": "r²SCAN+rVV10", "program": "our DFT code", "known_error": "On layered crystals in our tests, it missed measured formation enthalpies by 0.08 eV per atom and volumes by 1.9% on average."}, "notes": ["A learned potential took the relaxation's first steps, and DFT finished it. No distortion of lower symmetry was looked for, except any that an order of spins or orbitals brings, so the crystal may be unstable against one.", "The values with spin–orbit coupling rest on a further run, with no atom moved. All the others leave it out. In our tests on six compounds, our DFT code and VASP differed by 0.01 eV per atom on average in the coupling's effect on the formation energy.", "The hull is built from a list of measured and predicted phases of these elements, in the same method. Most of those were relaxed by a learned potential and then loosely by DFT, which in a few left the potential's cell as it was.", "Our list of phases has no other structure of this formula, so none was compared.", "Nearly all the compounds of At from which the hull is built are copies of like elements' compounds, so a missing competing phase is likelier than usual.", "Spin–orbit coupling, left out unless a result names it, is strong in At. In our r²SCAN tests it raised four astatides' formation energies by 0.2 eV per At atom, lowered KAtF₄'s by as much, and narrowed the astatides' gaps by up to 0.9 eV.", "Astatine has no stable isotope, so this crystal is radioactive.", "The gap of a halide in r²SCAN+rVV10 is typically 25 to 35% too narrow, by our tests.", "With spin–orbit coupling a gap in r²SCAN+rVV10 is usually too narrow, so it needn't be nearer the real one than the gap without."], "structure": {"cell": {"a": 6.977, "b": 12.913, "c": 6.861, "beta": 104.36}, "sites": [["Sb", "4g", 0, 0.1658, 0], ["At", "4i", 0.239, 0, 0.2817], ["Br", "8j", 0.2677, 0.1775, 0.7544]], "relaxed_in": "r²SCAN+rVV10", "before_relaxation": {"source": "a guess, made by putting other elements into another crystal's structure, with its cell estimated from like compounds, by learned potentials and a fit to DFT's volumes", "space_group": "C2/m", "cell": {"a": 7.073, "b": 12.765, "c": 7.277, "beta": 107.97}, "sites": [["Sb", "4g", 0, 0.1702, 0], ["At", "4i", 0.255, 0, 0.2672], ["Br", "8j", 0.2477, 0.174, 0.7653]]}}, "values": {"formation_energy_eV_per_atom": -0.497, "energy_above_hull_meV_per_atom": 24, "band_gap_eV": 1.86, "gap_is_direct": true, "least_direct_gap_eV": 1.86, "density_g_per_cm3": 5.45, "volume_Å3_per_atom": 37.43, "magnetic_order": "none", "formation_energy_with_spin_orbit_eV_per_atom": -0.469, "band_gap_with_spin_orbit_eV": 1.47, "least_direct_gap_with_spin_orbit_eV": 1.52, "dimensions_of_bonding": 2, "is_polar": false, "nearest_neighbours_Å": {"Sb–Br": 2.81, "Sb–At": 3.08}, "neighbours": {"Sb": "4 Br (2 at 2.81 and 2 at 2.86 Å) and 2 At at 3.08 Å [SbBr₄At₂ octahedron, angles 87 to 94°]", "At": "2 Sb at 3.08 Å (88° apart)", "Br": "2 Sb at 2.81 and 2.86 Å (93° apart)"}, "lowest_mixture_of_other_formulas": [{"formula": "SbBr3", "space_group": "P2_1/c", "share_of_atoms": 0.667, "formation_energy_eV_per_atom": -0.669, "structure_is_from": "our own calculations"}, {"formula": "SbAt3", "space_group": "R-3", "share_of_atoms": 0.333, "formation_energy_eV_per_atom": -0.224, "structure_is_by_analogy": true}], "energy_above_that_mixture_meV_per_atom": 24}, "notes_on_the_results": {"notes": ["Through its 4 Br, Sb shares edges with 2 Sb. That count leaves out At.", "The strongest bonds, judged by their lengths, form layers, and the shortest contact between those is Br–Br at 3.91 Å.", "The formation energy is relative to rhombohedral Sb, solid At₂ (a calculated form, as the solid has never been made) and solid Br₂.", "The SbBr₃ in the mixture lies 6 meV per atom below a measured form, which is in space group Pnma (COD 1534382).", "The relaxed crystal is itself among the listed phases, one built by analogy with a form of SbIBr₂.", "No moments survive from a start with parallel spins.", "The band gap is direct, at the zone-boundary point k = (0, 0, 0.5). Here k is in the reciprocal axes of the conventional cell."]}, "run_times": {"relaxation_and_ground_state": ["The learned potential PET-MAD, first guess at the structure, which DFT may not use (8 atoms): 11 s on 4 vCPUs (AMD EPYC).", "Our DFT code, r²SCAN+rVV10 single point, 2 runs (8 atoms): 16 s (3×3×3 k-mesh) and 36 s (30 k-points, spin-polarised) on 4 vCPUs (Intel Xeon).", "Our DFT code, r²SCAN+rVV10 relaxation, unconverged (8 atoms, 30 k-points, 31 steps): 17 min on 4 vCPUs (Intel Xeon).", "Our DFT code, r²SCAN+rVV10 relaxation (8 atoms, 36 k-points, 2 steps): 31 s on 4 vCPUs (AMD EPYC).", "Our DFT code, r²SCAN+rVV10 relaxation (8 atoms, 135 k-points, 6 steps): 38 s on 16 vCPUs (AMD EPYC).", "Our DFT code, r²SCAN+rVV10 single point with band energies (8 atoms, 36 k-points, bands at 66 k-points): 14 s on 16 vCPUs (AMD EPYC).", "Our DFT code, r²SCAN+rVV10 single point with band energies (8 atoms, 36 k-points, bands at 11 k-points): 18 s on 4 vCPUs (AMD EPYC).", "Our DFT code, r²SCAN+rVV10+SOC single point with band energies, 2 runs (8 atoms, 3×3×3 k-mesh): 31 s (bands at 11 k-points) and 2.4 min (with a search for the band edges over many further k-points) on 16 vCPUs (AMD EPYC).", "Together these used 2.3 vCPU-hours."]}}